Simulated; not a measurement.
{"subject": "Diffusion of one Re adatom on bare β-Mo₂N(001)", "series": ["Adatoms on bare β-Mo₂N(001), in which the adatom changes", "Re adatoms on bare faces of compounds and semiconductors, in which the substrate changes"], "substrate": "The cell has Mo₆₄N₃₂ and one adatom, in 12.01 × 12.01 Å at 90°, and is 21.9 Å high. The slab was cut from the bulk crystal, with 4 atomic layers. The lowest 2 are held at the bulk's places. The best arrangements from annealing with the learned potential PET-MAD-S were at most 0.01 eV lower in DFT. Its lattice constants are r²SCAN+rVV10's. In r²SCAN+rVV10 this slab is slightly lower with weak magnetic moments, which may be an artefact of the functional. The clean slab was relaxed in each semilocal method, also from one random shake, which found nothing lower by over 0.02 eV.", "method": {"rev-vdW-DF2": "Plane-wave PAW in the DFT code, with a cutoff of 510 eV (the middle of a smooth one), 3 × 3 k-points centred on Γ, Gaussian smearing of 0.15 eV extrapolated to zero, and a dipole correction. Spin is collinear, with a free moment. Each site and saddle is converged to 0.03 eV/Å on DFT's own forces, and each saddle's DFT curvature along its path is negative or nearly zero, unless a doubt says otherwise. Forces had an SCF tolerance of 1e-6 eV an atom, which is looser than the default. Each energy had the default, and the program's search for lower electronic states. In a magnetic slab that search keeps the order of the slab's moments.", "r²SCAN+rVV10": "Converged in the same way in the same cell, with a cutoff of 510 eV. Its points began at rev-vdW-DF2's, and it had no search of its own for other sites or paths.", "RPBE": "Converged in the same way in the same cell, with a cutoff of 510 eV. Its points began at rev-vdW-DF2's, and it had no search of its own for other sites or paths.", "search": "The learned potential PET-MAD-S v1.6.0 and then PET-OMAD-S v1.0.0, corrected to this case's 38 rev-vdW-DF2 points, proposed the structures. From 9 unlike places it found 3 sites and traced 2 paths between sites. Exchange with the surface's atoms isn't covered. Every energy here is DFT's, but which sites a saddle joins, and the stability of each point in other directions, rest on that corrected potential.", "left_out": "The energies have no zero-point or thermal part, and no spin–orbit coupling. The cell is neutral, and the surface has no defects but those named."}, "known_errors": ["Against 87 measured barriers on flat faces, mostly of metals, r²SCAN+rVV10's median error is 26% (0.08 eV), more often too high than too low, which misses our mark of 20%. Between cases that share an adatom or a substrate and differ by over 0.1 eV, it has the right order in 169 of 186 pairs, with a mean error of 47% of the mean difference. The measurements have errors too, and those of different laboratories sometimes differ severalfold. Only 9 of them aren't on metals (Ge(001), Si(001), TiO2(110), graphene), and there the median error is 31% (0.09 eV), or 26% in PBEsol.", "Against 26 measured adsorption energies of metal atoms, nearly all on metals, r²SCAN+rVV10's median error is 26% (0.53 eV; always guessing the measured median gives 15%), and it binds too strongly in 21. That misses our mark of 10%.", "A harder search from other starts, begun on another potential, was made for 19 random cases of this sort (4 slower ones, on the less symmetric faces above all, had not ended, and may do worse). It changed 1 of 18 barriers by over 0.03 eV (+0.12 eV), and 3 more had a value in only one of the searches. Rearranged structures are only met by chance, and it met one over 0.1 eV below the usual search's lowest in 4 of those cases. In one its lowest site was 0.1 eV (3%) lower.", "Thicker or wider slabs of this sort weren't tried with an adatom."], "meanings": "An adsorption energy is from the clean slab and the free atom, and is negative where the atom binds. A barrier for hopping is the highest saddle on the lowest route that was found from the adatom's lowest site to a copy of it, less that site's energy. A structure counts as rearranged, and not as a site, if an atom of the slab has left its place, or if the adatom lies over 2 Å below where it would touch the slab from above (by covalent radii).", "doubts": ["Some of these results are doubtful; see the notes after them."], "energies_eV": {"barrier for hopping, in the easiest direction": {"rev-vdW-DF2": 1.138, "r²SCAN+rVV10": 1.081, "RPBE": 1.038}, "adsorption energy": {"rev-vdW-DF2": -5.447, "r²SCAN+rVV10": -5.119, "RPBE": -4.283}, "adsorption energy in the rearranged structure": {"rev-vdW-DF2": -6.186}}, "agreement_between_methods": ["The barrier for hopping spans 0.100 eV among these 3 methods, or 9% of their mean size.", "The adsorption energy spans 1.164 eV among these 3 methods, or 24% of their mean size.", "They agree on the sign of each energy that more than one of them gives."], "rates_per_second": {"about": "At 25, 100, 250 and 400 °C, for crossing one copy of that saddle from the site that its barrier counts from, by transition-state theory with no tunnelling or recrossing. Every method takes rev-vdW-DF2's prefactors, which treat the adatom alone, on a held slab, as a quantum harmonic oscillator. The prefactors haven't been checked against measurements, and an error of 0.1 eV in a barrier changes a rate 49-fold at 25 °C and 5.6-fold at 400 °C.", "hopping, in the easiest direction": {"prefactor": "1.0e12, 1.0e12, 1.0e12, 1.0e12 (from vibrations of 1.8, 2.2 and 4.0 THz at the site, and 3.1 and 5.0 THz across the saddle)", "rev-vdW-DF2": "5.9e-8, 4.3e-4, 1.1e1, 3.1e3", "r²SCAN+rVV10": "5.4e-7, 2.5e-3, 3.9e1, 8.2e3", "RPBE": "2.9e-6, 9.7e-3, 1.0e2, 1.7e4", "fastest_over_slowest": "49, 22, 9.2, 5.6"}}, "routes_in_rev-vdW-DF2": {"barrier for hopping, in the easiest direction": "Routes of this height span the whole plane. On the corrected potential one of them has 2 moves, of 2.5 and 2.5 Å, and advances by (3.0, 3.0) Å."}, "sites_and_saddles_in_rev-vdW-DF2": {"lowest site": {"nearest_neighbours_A": "1 Mo at 2.51, 1 Mo at 2.52, 2 Mo at 2.56", "height_over_the_clean_slab's_outermost_atom_A": 1.23, "most_displaced_atom_of_the_slab": "Mo, by 0.13 Å", "adatom's_Bader_charge_e": -0.44, "adatom's_Hirshfeld_moment_muB": 0.0, "change_in_the_work_function_eV": -0.09, "atoms_around_the_adatom_A": "Re 0.00 0.00 0.00; Mo -1.44 1.44 -1.47; Mo 1.45 -1.44 -1.47; Mo -1.47 -1.48 -1.48; Mo 1.48 1.48 -1.48; Mo 0.00 0.00 -3.34; N -3.08 0.01 -1.30; N -0.01 3.08 -1.30; N 0.01 -3.09 -1.30; N 3.09 -0.01 -1.30; N -1.50 1.50 -3.52; N 1.51 -1.50 -3.52"}, "saddle of the hop": {"energy_over_the_lowest_site_eV": 1.138, "nearest_neighbours_A": "1 Mo at 2.27, 1 N at 2.36, 1 Mo at 2.41", "height_over_the_clean_slab's_outermost_atom_A": 1.48, "most_displaced_atom_of_the_slab": "N, by 0.17 Å", "adatom's_Bader_charge_e": -0.19, "adatom's_Hirshfeld_moment_muB": 0.36, "cell's_moment_muB": 0.39, "change_in_the_work_function_eV": -0.05, "adatom's_rough_share_of_the_motion_along_the_path": 0.83, "atoms_around_the_adatom_A": "Re 0.00 0.00 0.00; Mo -0.13 -1.37 -1.80; N -1.86 0.21 -1.45; Mo -0.09 1.70 -1.71; Mo 2.75 -1.27 -1.75; N 1.33 -2.91 -1.58; Mo 2.77 1.63 -1.83; N 1.33 3.22 -1.52; Mo 1.36 0.22 -3.59; Mo -3.23 -1.36 -1.75; Mo -1.69 0.12 -3.62; Mo -3.22 1.69 -1.84; N -0.21 1.66 -3.77"}, "other site 1": {"energy_over_the_lowest_site_eV": 0.457, "nearest_neighbours_A": "1 N at 1.93, 1 Mo at 2.27", "height_over_the_clean_slab's_outermost_atom_A": 1.38, "most_displaced_atom_of_the_slab": "N, by 0.41 Å", "adatom's_Bader_charge_e": -0.08, "adatom's_Hirshfeld_moment_muB": 0.0, "change_in_the_work_function_eV": -0.12, "atoms_around_the_adatom_A": "Re 0.00 0.00 0.00; N -0.85 0.85 -1.52; Mo 1.07 -1.07 -1.70; Mo 0.96 2.08 -1.60; Mo -2.08 -0.96 -1.60; Mo -2.22 2.22 -1.79; Mo -0.56 0.56 -3.59; N 2.52 -2.52 -1.42"}, "other site 2": {"energy_over_the_lowest_site_eV": 0.61, "nearest_neighbours_A": "1 N at 1.94, 1 Mo at 2.32, 2 Mo at 2.73", "height_over_the_clean_slab's_outermost_atom_A": 1.38, "most_displaced_atom_of_the_slab": "N, by 0.45 Å", "adatom's_Bader_charge_e": -0.11, "adatom's_Hirshfeld_moment_muB": 0.0, "change_in_the_work_function_eV": -0.09, "atoms_around_the_adatom_A": "Re 0.00 0.00 0.00; N 0.76 0.76 -1.62; Mo -1.21 -1.21 -1.58; Mo 1.91 -0.98 -1.68; Mo -0.98 1.91 -1.68; Mo 2.19 2.19 -1.65; Mo 0.49 0.49 -3.66; N -1.02 -1.02 -3.67; N -2.62 -2.62 -1.38"}, "rearranged structure": {"energy_over_the_lowest_site_eV": -0.739, "nearest_neighbours_A": "1 N at 1.90, 1 Mo at 2.40, 1 Mo at 2.46", "height_over_the_clean_slab's_outermost_atom_A": 1.2, "most_displaced_atom_of_the_slab": "N, by 1.77 Å, with its neighbours 1 Re at 1.90, 1 Mo at 1.98, 1 Mo at 2.02 Å", "adatom's_Bader_charge_e": -0.07, "adatom's_Hirshfeld_moment_muB": 0.61, "cell's_moment_muB": 0.78, "change_in_the_work_function_eV": 0.14, "atoms_around_the_adatom_A": "Re 0.00 0.00 0.00; N 1.90 -0.10 -0.12; Mo -1.05 1.47 -1.58; Mo -1.11 -1.67 -1.43; Mo 2.08 1.44 -1.41; Mo 2.09 -1.51 -1.51; Mo 0.54 -0.10 -3.32; N -0.98 -1.56 -3.47; N -2.55 2.98 -1.24; Mo -2.50 -0.09 -3.26"}}, "clean_surface": {"work_function_eV": {"rev-vdW-DF2": 4.14, "r²SCAN+rVV10": 3.77, "RPBE": 3.64}, "top_layer's_d_band_centre_from_the_Fermi_level_eV": {"rev-vdW-DF2": {"Mo": -0.27}}, "largest_Hirshfeld_moment_of_an_atom_muB": {"rev-vdW-DF2": 0.0, "r²SCAN+rVV10": 0.51, "RPBE": 0.0}}, "free_atom": {"moment_muB": {"rev-vdW-DF2": 5.0, "r²SCAN+rVV10": 5.0, "RPBE": 5.0}}, "notes_on_the_results": {"doubts": ["The search met a structure in which the atom has gone beneath the surface, or displaced or reacted with its atoms, and which is 0.74 eV lower in rev-vdW-DF2. So any barriers are those of a metastable adatom, and the barrier to that structure, which wasn't calculated, may be lower.", "The methods give the adatom unlike spins at its lowest site, with 0.0 μB in rev-vdW-DF2, 1.5 μB in r²SCAN+rVV10 and 0.6 μB in RPBE.", "The clean slab is magnetic in r²SCAN+rVV10 (up to 0.51 μB on an atom), but not in rev-vdW-DF2 and RPBE. That magnetism may be an error of the functional, which its values then carry."]}, "run_times": ["r²SCAN+rVV10 relaxation of a clean slab (96 atoms): 3,805 s on 16 vCPUs (AMD EPYC).", "rev-vdW-DF2 relaxation of a clean slab, 2 runs (96 atoms): 217 to 707 s each on 16 vCPUs (AMD EPYC).", "search for sites and paths on the learned potential PET-MAD-S v1.6.0 (97 atoms): 138 s on 8 vCPUs (Intel Xeon).", "rev-vdW-DF2 single points that steer the search in the DFT code, 6 runs (97 atoms): 14 to 22 s each on one H100.", "search for sites and paths on the learned potential PET-OMAD-S v1.0.0, corrected to the DFT points so far, 4 runs (97 atoms): 152 to 306 s each on 8 vCPUs (AMD EPYC, Intel Xeon).", "rev-vdW-DF2 points that settle a minimum, and its search for lower states, in the DFT code, 4 runs (97 atoms): 60 to 102 s each on one H100.", "rev-vdW-DF2 points that settle a saddle, and its search for lower states, in the DFT code (97 atoms): 67 s on one H100.", "rev-vdW-DF2 single point of a clean slab, with the search for lower states, in the DFT code (96 atoms): 525 s on 16 vCPUs (AMD EPYC).", "rev-vdW-DF2 states of a free atom in the DFT code (1 atoms): 25 s on 8 vCPUs (AMD EPYC).", "rev-vdW-DF2 single points for the adatom's vibrations in the DFT code, 2 runs (97 atoms): 26 to 62 s each on one H100.", "r²SCAN+rVV10 single point of a clean slab, with the search for lower states, in the DFT code (96 atoms): 1,159 s on 16 vCPUs (AMD EPYC).", "r²SCAN+rVV10 states of a free atom in the DFT code (1 atoms): 32 s on 8 vCPUs (AMD EPYC).", "r²SCAN+rVV10 points that settle a minimum, and its search for lower states, in the DFT code (97 atoms): 108 s on one H100.", "r²SCAN+rVV10 points that settle a saddle, and its search for lower states, in the DFT code (97 atoms): 278 s on one H100.", "RPBE relaxation of a clean slab, 2 runs (96 atoms): 234 to 774 s each on 16 vCPUs (AMD EPYC).", "RPBE single point of a clean slab, with the search for lower states, in the DFT code (96 atoms): 645 s on 16 vCPUs (AMD EPYC).", "RPBE states of a free atom in the DFT code (1 atoms): 13 s on 8 vCPUs (AMD EPYC).", "RPBE points that settle a minimum, and its search for lower states, in the DFT code (97 atoms): 58 s on one H100.", "RPBE points that settle a saddle, and its search for lower states, in the DFT code (97 atoms): 78 s on one H100."]}